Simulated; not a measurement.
{"material": "amorphous SiO₂/largely crystalline HfO₂ with an oxide layer of 75% Na and 25% Ta", "family": "dipole layers between amorphous silica and largely crystalline hafnia", "design": {"dopant": "Na", "codopant": "Ta", "share": 25}, "added_cations_1e14_per_cm2": {"Na": 5.44, "Ta": 1.81}, "method": "Learned potentials made this structure. NEP89 quenched the two films, and PET-MAD relaxed them, and then, with every mass set to 25 u, melted the middle of the stack at 5000 K, held it at 3200 K for 4.5 ps, cooled it to 1400 K in 9 ps and then to 100 K, and relaxed it. r²SCAN at 500 eV (PAW, Γ point, dipole correction) then relaxed it for up to 12 steps, towards 0.12 eV/Å. Atoms tagged 0 stayed where the potentials put them, and those tagged 2 moved as one body. The undoped stacks' and crystalline oxides' values were calculated beforehand in the DFT code, with the same PAW files. A threshold shift is the vacuum step of a blank, which is the same stack with a layer of HfO₂, less this stack's.", "check_against_measurements": "This method missed its check: for six elements, differences between mean shifts were 0.32 V off, where 0.25 was allowed and predicting no change gives 0.44. That supports a large change's direction, and not its size. The other quantities are unchecked. No measured shift was compared for Na.", "limits": "There is no silicon channel, gate metal or fixed charge, and the layer was put at the interface by hand. The potentials have no explicit long-range electrostatics. PET-MAD's energies favour large dipoles more than r²SCAN's do, so it probably exaggerates differences between layers. The slab's free faces can set its gap. The melt's height is fixed by an assumed volume for each oxide, which the added thickness mostly repeats.", "note": "This is one small glass. Its step scatters from glass to glass by 0.6 to 1.2 V, depending on the layer, so only the mean of many is a prediction. A state's shares are as the DFT code divides it among the atoms, and another division would give other shares.", "zero_of_the_shifts": "The blank only adds HfO₂ to HfO₂, which should shift nothing, yet its vacuum step lies 0.26 ± 0.05 V from that of the stack with no layer, for an unknown cause. So the zero of these shifts is unsure by about that much, and those from the blank were mostly more negative than the measured ones.", "threshold_shift_of_all_cells_V": {"mean": -1.334, "standard_error": 0.088, "cells": 127, "mean_from_the_stack_with_no_layer": -1.066}, "r2SCAN": {"vacuum_step_hafnia_less_silica_eV": -0.808, "slab_gap_eV": 4.306, "highest_filled_state_shares": {"O": 0.93, "Si": 0.06, "Hf": 0.0, "Na": 0.01, "Ta": 0.0}, "lowest_empty_state_shares": {"O": 0.39, "Si": 0.01, "Hf": 0.4, "Na": 0.01, "Ta": 0.2}, "threshold_shift_V": -0.167, "largest_force_left_eV_per_angstrom": 0.144, "dopants": {"Na": {"effective_coordination_number": 4.01, "oxygen_bond_angstrom": 2.35, "share_of_its_oxygens_on_Si": 0.44, "share_of_its_oxygens_on_Hf": 0.59}, "Ta": {"effective_coordination_number": 4.74, "oxygen_bond_angstrom": 1.905, "share_of_its_oxygens_on_Si": 0.3, "share_of_its_oxygens_on_Hf": 0.7}}, "Si_O_Si_bridges": 45, "oxygens_on_one_Si": 6, "O_O_bonds": 0}, "structure_from_the_learned_potentials": {"cell_angstrom": [10.5, 10.5, 29.0], "elements": "O O O O O O Si O Si Si Si O O O O O Si Si Si O O O O O O Si Si Si O O O Si O O O O Si O O O O Si O O O O Si Si O O Si Si O O Si O O O O O Si Si Si Si O O O Si O O O Si O O Hf O O Hf O Hf O O O Hf O Hf O O O O Hf O Hf Hf Hf Hf O O O O O O Hf O O O Hf O Hf O O O O Hf O O Hf Hf O O O Hf O O Hf O Hf O O O Hf Hf O O O Hf Hf O O O O Hf O O O Na Na Ta Na O Ta O Na Na O O O O Na O", "tags": "1011100110110100010100100110001000010111100100001000111100111110010101012111221222212211122121112112112221111211222212122112211221112212211122211111111111111111", "positions_angstrom": [[7.906, 2.734, 9.844], [5.072, 6.774, 6.7], [4.94, 6.681, 10.306], [7.577, 4.375, 11.678], [1.856, 9.78, 12.649], [7.881, 7.636, 6.362], [1.552, 8.604, 6.705], [5.917, 8.861, 10.917], [4.448, 5.179, 9.88], [4.148, 9.952, 6.537], [8.316, 0.423, 12.237], [3.559, 4.52, 11.039], [2.979, 3.093, 6.607], [3.605, 2.386, 12.655], [3.766, 5.393, 8.429], [9.77, 1.144, 8.794], [4.413, 2.364, 6.838], [5.989, 9.28, 12.488], [8.202, 1.289, 9.198], [5.809, 4.312, 9.71], [1.189, 4.68, 8.188], [5.832, 3.13, 6.53], [9.931, 0.304, 12.297], [2.469, 7.542, 7.569], [9.342, 5.638, 5.641], [0.419, 6.829, 11.724], [4.549, 1.376, 11.828], [9.357, 4.074, 6.088], [6.7, 7.83, 8.554], [0.802, 9.751, 7.568], [0.998, 6.544, 10.211], [0.252, 5.694, 9.049], [4.373, 0.968, 5.99], [9.897, 6.681, 8.049], [2.63, 5.498, 6.106], [7.624, 6.789, 10.712], [3.447, 0.871, 8.991], [5.828, 2.27, 11.389], [0.785, 9.911, 10.162], [2.994, 4.664, 13.69], [9.671, 5.881, 12.191], [7.42, 2.819, 6.81], [1.883, 1.278, 8.808], [1.231, 3.577, 11.988], [0.444, 3.66, 6.0], [4.423, 2.023, 8.426], [1.805, 4.212, 6.732], [0.62, 0.262, 8.808], [7.523, 9.612, 12.86], [3.784, 10.035, 8.13], [9.432, 7.019, 6.509], [6.34, 7.835, 6.976], [5.063, 0.099, 12.698], [9.499, 4.98, 9.848], [6.326, 7.519, 10.095], [1.736, 6.683, 12.631], [8.34, 2.939, 5.402], [7.462, 1.465, 7.743], [2.906, 7.039, 14.88], [3.813, 0.671, 10.552], [2.737, 3.762, 12.275], [8.563, 5.516, 11.057], [2.04, 5.944, 14.039], [3.541, 6.37, 7.154], [8.438, 3.956, 7.486], [7.94, 0.377, 10.572], [2.795, 9.296, 5.832], [6.723, 3.395, 10.678], [5.598, 9.187, 6.412], [10.299, 8.297, 11.847], [0.24, 7.899, 5.965], [0.561, 9.747, 11.773], [7.87, 3.097, 21.58], [3.915, 2.706, 17.587], [2.911, 6.463, 19.333], [6.137, 1.326, 16.056], [7.87, 10.098, 21.581], [4.032, 1.343, 22.077], [9.829, 1.217, 15.814], [1.366, 6.592, 23.172], [7.914, 1.345, 23.537], [10.398, 6.594, 21.778], [10.398, 3.094, 21.78], [7.669, 3.034, 19.384], [2.661, 4.843, 23.548], [1.367, 3.092, 23.173], [0.974, 2.56, 18.572], [7.24, 3.73, 15.126], [9.056, 1.344, 19.863], [7.914, 4.844, 23.535], [6.621, 3.092, 23.167], [6.6, 4.158, 18.158], [9.284, 4.843, 22.065], [2.789, 3.242, 19.141], [7.176, 5.143, 16.539], [7.706, 10.149, 19.477], [0.22, 1.342, 23.593], [8.24, 6.894, 15.394], [3.96, 6.912, 17.735], [5.474, 1.342, 23.598], [6.487, 9.962, 17.914], [1.568, 8.094, 19.38], [1.367, 10.092, 23.173], [0.22, 4.844, 23.594], [2.62, 6.596, 21.591], [8.708, 4.832, 19.915], [7.902, 1.966, 15.453], [1.873, 5.032, 18.56], [5.172, 1.144, 17.832], [10.396, 10.092, 21.782], [9.203, 4.792, 16.61], [3.558, 1.316, 19.872], [5.145, 10.092, 21.785], [6.621, 6.591, 23.166], [2.661, 1.346, 23.549], [5.474, 8.341, 23.598], [5.321, 8.296, 18.265], [9.284, 1.343, 22.065], [3.961, 10.013, 17.9], [2.619, 3.097, 21.59], [7.871, 6.596, 21.58], [8.016, 6.765, 19.453], [8.397, 2.38, 17.581], [2.662, 8.345, 23.547], [4.033, 8.342, 22.075], [9.193, 8.422, 19.939], [0.018, 8.606, 18.261], [5.474, 4.842, 23.598], [7.913, 8.344, 23.535], [9.046, 9.99, 17.918], [2.698, 9.977, 19.453], [10.131, 1.318, 17.826], [0.22, 8.341, 23.595], [5.145, 3.092, 21.785], [9.589, 6.777, 18.038], [6.621, 10.091, 23.167], [9.284, 8.342, 22.065], [1.113, 10.38, 18.262], [6.396, 1.44, 19.464], [5.501, 5.68, 15.396], [5.145, 6.592, 21.784], [4.032, 4.842, 22.077], [2.619, 10.098, 21.591], [3.938, 4.804, 20.004], [8.024, 1.608, 13.305], [3.291, 8.649, 11.292], [10.358, 4.523, 18.487], [9.883, 6.458, 16.029], [9.769, 3.18, 12.715], [0.673, 5.655, 14.82], [4.766, 7.291, 15.0], [6.684, 8.33, 19.83], [0.857, 10.131, 14.78], [7.662, 9.055, 16.137], [4.008, 8.39, 19.95], [0.266, 8.184, 16.282], [5.357, 8.035, 13.328], [5.41, 8.546, 16.094], [4.645, 3.369, 15.253], [6.832, 6.831, 17.82]]}, "structure_after_r2SCAN": {"cell_angstrom": [10.5, 10.5, 29.0], "elements": "O O O O O O Si O Si Si Si O O O O O Si Si Si O O O O O O Si Si Si O O O Si O O O O Si O O O O Si O O O O Si Si O O Si Si O O Si O O O O O Si Si Si Si O O O Si O O O Si O O Hf O O Hf O Hf O O O Hf O Hf O O O O Hf O Hf Hf Hf Hf O O O O O O Hf O O O Hf O Hf O O O O Hf O O Hf Hf O O O Hf O O Hf O Hf O O O Hf Hf O O O Hf Hf O O O O Hf O O O Na Na Ta Na O Ta O Na Na O O O O Na O", "tags": "1011100110110100010100100110001000010111100100001000111100111110010101012111221222212211122121112112112221111211222212122112211221112212211122211111111111111111", "positions_angstrom": [[7.953, 2.731, 9.852], [5.072, 6.774, 6.7], [5.026, 6.662, 10.32], [7.589, 4.435, 11.649], [2.034, 9.824, 12.481], [7.881, 7.636, 6.362], [1.552, 8.604, 6.705], [6.017, 8.893, 10.924], [4.538, 5.176, 9.834], [4.148, 9.952, 6.537], [8.44, 0.437, 12.158], [3.679, 4.452, 10.965], [2.979, 3.093, 6.607], [3.626, 2.354, 12.633], [3.766, 5.393, 8.429], [9.77, 1.144, 8.794], [4.413, 2.364, 6.838], [6.072, 9.318, 12.506], [8.202, 1.289, 9.198], [5.904, 4.328, 9.606], [1.189, 4.68, 8.188], [5.832, 3.13, 6.53], [10.037, 0.234, 12.265], [2.469, 7.542, 7.569], [9.342, 5.638, 5.641], [0.539, 6.789, 11.699], [4.606, 1.387, 11.795], [9.357, 4.074, 6.088], [6.7, 7.83, 8.554], [0.802, 9.751, 7.568], [1.03, 6.553, 10.159], [0.252, 5.694, 9.049], [4.373, 0.968, 5.99], [9.897, 6.681, 8.049], [2.63, 5.498, 6.106], [7.72, 6.853, 10.709], [3.447, 0.871, 8.991], [5.844, 2.342, 11.36], [0.746, 9.842, 10.104], [3.256, 4.692, 13.576], [9.77, 5.865, 12.17], [7.42, 2.819, 6.81], [1.883, 1.278, 8.808], [1.329, 3.685, 11.978], [0.444, 3.66, 6.0], [4.423, 2.023, 8.426], [1.805, 4.212, 6.732], [0.62, 0.262, 8.808], [7.619, 9.68, 12.87], [3.784, 10.035, 8.13], [9.432, 7.019, 6.509], [6.34, 7.835, 6.976], [5.183, 0.168, 12.682], [9.512, 4.977, 9.842], [6.388, 7.545, 10.114], [1.946, 6.652, 12.475], [8.34, 2.939, 5.402], [7.462, 1.465, 7.743], [3.199, 7.14, 14.67], [3.865, 0.694, 10.531], [2.851, 3.765, 12.222], [8.611, 5.551, 11.06], [2.363, 6.008, 13.905], [3.541, 6.37, 7.154], [8.438, 3.956, 7.486], [7.977, 0.35, 10.538], [2.795, 9.296, 5.832], [6.772, 3.434, 10.648], [5.598, 9.187, 6.412], [10.452, 8.253, 11.921], [0.24, 7.899, 5.965], [0.677, 9.705, 11.718], [8.53, 3.592, 21.093], [4.387, 3.188, 17.145], [3.555, 6.974, 18.88], [6.5, 1.992, 15.702], [8.53, 10.593, 21.094], [4.692, 1.838, 21.591], [10.412, 1.749, 15.352], [2.026, 7.087, 22.686], [8.574, 1.84, 23.051], [11.058, 7.089, 21.292], [11.058, 3.589, 21.294], [8.283, 3.48, 18.95], [3.321, 5.338, 23.062], [2.027, 3.587, 22.686], [1.561, 3.085, 18.154], [8.12, 4.124, 14.676], [9.733, 1.835, 19.401], [8.574, 5.339, 23.049], [7.281, 3.586, 22.68], [7.002, 4.339, 17.721], [9.944, 5.338, 21.578], [3.368, 3.751, 18.71], [7.632, 5.415, 16.169], [8.379, 10.673, 18.983], [0.88, 1.837, 23.106], [8.688, 7.122, 15.035], [4.521, 7.47, 17.104], [6.134, 1.836, 23.112], [7.142, 10.526, 17.386], [2.231, 8.592, 18.853], [2.027, 10.586, 22.686], [0.88, 5.338, 23.108], [3.28, 7.091, 21.105], [9.272, 5.306, 19.457], [8.37, 2.312, 15.137], [2.513, 5.582, 18.077], [5.744, 1.723, 17.522], [11.056, 10.587, 21.295], [9.595, 5.234, 16.577], [4.228, 1.808, 19.377], [5.805, 10.587, 21.299], [7.281, 7.086, 22.68], [3.321, 1.841, 23.063], [6.134, 8.836, 23.111], [6.045, 8.865, 17.749], [9.944, 1.838, 21.579], [4.617, 10.513, 17.44], [3.279, 3.592, 21.103], [8.531, 7.091, 21.093], [8.656, 7.246, 19.006], [8.922, 2.7, 17.173], [3.322, 8.84, 23.06], [4.693, 8.837, 21.589], [9.86, 8.949, 19.464], [0.635, 9.106, 17.757], [6.134, 5.337, 23.111], [8.573, 8.839, 23.048], [9.702, 10.486, 17.416], [3.334, 10.45, 18.955], [10.764, 1.82, 17.337], [0.88, 8.836, 23.108], [5.805, 3.587, 21.299], [10.27, 7.248, 17.712], [7.281, 10.586, 22.681], [9.944, 8.837, 21.578], [1.763, 10.877, 17.752], [7.047, 1.868, 19.137], [5.87, 5.811, 15.135], [5.805, 7.086, 21.297], [4.692, 5.337, 21.59], [3.279, 10.593, 21.104], [4.58, 5.33, 19.512], [8.212, 1.71, 13.118], [3.486, 8.302, 11.721], [11.018, 5.032, 18.211], [10.316, 6.788, 15.751], [9.904, 3.555, 12.878], [1.006, 5.7, 14.701], [5.032, 7.428, 15.164], [7.365, 8.873, 19.303], [1.339, 10.638, 14.437], [8.265, 9.398, 15.319], [4.676, 8.847, 19.424], [0.667, 8.563, 15.789], [5.366, 8.107, 13.293], [6.154, 8.812, 15.656], [4.898, 3.582, 14.9], [7.347, 7.101, 17.503]]}, "run_times": ["melt and quench of 2 cells with the learned potential PET-MAD, 64 runs (160 atoms): 1,994 to 6,026 s each on 4 vCPUs (AMD EPYC, Intel Xeon).", "r²SCAN relaxation, 127 runs (160 atoms): 106 to 1,113 s each on 16 vCPUs (AMD EPYC, Intel Xeon).", "HSE06 single point, 4 runs (160 atoms): 590 to 739 s each on 16 vCPUs (AMD EPYC, Intel Xeon)."]}